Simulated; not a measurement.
{"formula": "ZrNi5", "space_group": "F-43m", "property": "phonon-limited electrical resistivity", "method": {"name": "An attempt at harmonic phonons and their coupling to each spin's electrons by linear response in PBEsol, without spin–orbit coupling, and then at the Boltzmann equation with the spins held as they came out, whose result our own script scales to the converged plasma energies", "program": "dft", "known_error": "It leaves out magnons and disorder of the spins, and in our tests it gave 0.24 to 0.79 times the measured resistivities of seven magnets that are ordered at 300 K, and Fe's current a polarisation of 21%, against 77% measured in a film (arXiv:2412.20531). Those runs had passed the checks that this one failed."}, "notes": ["Magnons and disorder of the spins are left out. They add to the resistivity and mix the two spins' currents, the more so the nearer the ordering temperature is, which isn't calculated here.", "These numbers are for spins that are held in order, which can itself make directions differ. If the real crystal orders only below 300 K, or not at all, then at 300 K its current isn't polarised, and any disordered moments may scatter more than the phonons do.", "It's in PBEsol since we don't run r²SCAN's linear response on magnets.", "The remaining notes are on the crystal's structure and ground state.", "r²SCAN can give a metal moments that are too large, or that the real one lacks, and can choose the wrong order."], "caution": "Some of these results are doubtful; see the notes after them.", "values": {"resistivity_300K_microohm_cm": null}, "structure": {"cell": {"a": 6.647}, "sites": [["Zr", "4a", 0, 0, 0], ["Ni", "4c", 0.25, 0.25, 0.25], ["Ni", "16e", 0.6235, 0.6235, 0.6235]], "relaxed_in": "r²SCAN", "starting_structure": "a calculated one from the Materials Project"}, "ground_state": {"method": "r²SCAN", "program": "dft", "energy_above_hull_meV_per_atom": 0, "magnetic_order": "ferromagnetic"}, "notes_on_the_results": {"notes": ["No value is given. PBEsol loses or turns 78% of its moments, so the response would be of another state than the ground state's. Either state may be the real one.", "The run's numbers follow all the same. They may be far off.", "The DFT code relaxed the crystal again in PBEsol, starting from the ground state's magnetic order, where its volume is 1.8% smaller. The moments within its atoms' spheres are 81% below the ground state's, and its net moment is 0.36 μB per formula unit, against the ground state's 1.55. Linear response gave its harmonic phonons and their coupling to each spin's electrons, on a mesh that stands for a supercell 11 Å wide.", "With the spins held as they came out, the Boltzmann equation gives a perfect crystal 24.5 μΩ cm from phonons at 300 K. The mean free path, weighted by the current, is 4.97 nm.", "Carriers, in PBEsol: those of the majority spin have a plasma energy of 2.46 eV and 0.42 states per eV per atom, with λ = 0.20 and λ_tr = 0.21. Those of the minority have a plasma energy of 2.40 eV and 0.70 states per eV per atom, with λ = 0.32 and λ_tr = 0.33. λ_tr counts each collision by how much it turns the current.", "By Ziman's formula, each spin's conductivity goes as its plasma energy squared over λ_tr. If only phonons scatter, and no collision flips a spin, the current's spin polarisation is then +25%.", "By Drude's formula, the resistivity is scaled from the plasma energies on the Fermi surface's mesh to the converged ones. On half as many points along each axis of that mesh, it differs by 1%. For any spin that carries much of the current, the full mesh's density of states is within 3% of the converged one. The phonons' own mesh wasn't refined. At q = (0.5, 0.5, 0.5) in the reciprocal axes of the cell that is given, where a distortion would double the primitive cell, the phonons are merely interpolated, so an instability there could be missed."]}, "run_times": {"this_property": ["PBEsol single point, 2 runs (6 atoms, spin-polarised): 7 s (5×5×5 k-mesh) and 12 s (11×11×11 k-mesh) on 4 vCPUs (Intel Xeon).", "PBEsol relaxation (6 atoms, 8×8×8 k-mesh, spin-polarised, 6 steps): 17 s on 4 vCPUs (Intel Xeon Platinum 8259CL).", "PBEsol DFPT electron–phonon coupling with its ground state and Boltzmann resistivity (6 atoms, 432 k-points, 16-point q-mesh, 8,192-point fine k- and q-mesh, spin-polarised): 11 min on 16 vCPUs (AMD EPYC).", "Together these used 3.1 vCPU-hours."]}}